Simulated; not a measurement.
{"formula": "Sr2Pd4InGa3", "space_group": "P-4m2", "property": "orbital make-up of the electronic states", "method": {"name": "r²SCAN, with Löwdin's projections of the states", "program": "our DFT code", "known_error": "In our tests on 61 crystals, our DFT code and VASP agreed within 0.05 eV on a centre and 1 point on a share nine times in ten, but another choice of orbitals often changes a share by 10 to 60% of itself, and typically moves a centre by 0.1 eV, or by 0.3 for an early metal's d and 0.7 for a metal's p."}, "notes": ["Our DFT code projects the states on free atoms' orbitals, made orthogonal by Löwdin's method, and our own script averages over energy, so counts and shares are approximate.", "A shell's centre is the mean energy of the middle 80% of its filled states, over all its element's atoms, and its marks are the means around their 10% and 90% points. Its count includes its share of the bonds, so a formally empty shell has one too.", "Energies are from the Fermi level, and states are counted down to −12 eV, or −17 for In 5s, In 5p, Ga 4s and Ga 4p. A shell may have gaps between its marks, so its centre is a mean and needn't be a level. Weight in a distant band can pull a mark far out, and the centre too.", "Densities of states are of both spins, and are converged to about 5%, except beside narrow peaks and in dips. Those at the Fermi level are averaged over about 0.1 eV, so beside a steep edge they take in its tail.", "The rest of the states lies in shells that aren't named, such as most elements' outer s, or in no orbital, as between the atoms. Most metals' empty p shells aren't projected on, so their neighbours' counts and shares take in part of that weight.", "The empty d shell of Sr is projected on for the shares, and not for the counts.", "The d shell of Sr is wide enough to take in part of the neighbours' states, so its weight at the Fermi level can be too high.", "These states are calculated without spin–orbit coupling, which would split In 5p."], "values": {"filled_shells": {"Pd 4d": {"electrons_per_atom": 9.4, "centre_eV": -3.28, "lower_mark_eV": -4.5, "upper_mark_eV": -2.2}, "In 5s": {"electrons_per_atom": 1.2, "centre_eV": -5.63, "lower_mark_eV": -8.2, "upper_mark_eV": -1.2}, "In 5p": {"electrons_per_atom": 2.1, "centre_eV": -2.85, "lower_mark_eV": -6.8, "upper_mark_eV": -0.3}, "Ga 4s": {"electrons_per_atom": 1.3, "centre_eV": -6.42, "lower_mark_eV": -8.1, "upper_mark_eV": -1.5}, "Ga 4p": {"electrons_per_atom": 2.3, "centre_eV": -2.63, "lower_mark_eV": -5.1, "upper_mark_eV": -0.3}}, "states_at_the_fermi_level_per_eV_per_atom": 0.5, "mean_states_per_eV_per_atom_in_ranges_from_the_fermi_level": {"−1.5 to 0 eV": 0.4, "−0.3 to 0 eV": 0.51, "0 to 0.3 eV": 0.44, "0 to 1.5 eV": 0.44}, "shares_at_the_fermi_level_percent": {"Ga 4p": 35, "Pd 4d": 20, "Sr 4d": 17, "In 5p": 13, "Ga 4s": 5, "In 5s": 1, "the rest": 9}, "states_at_the_fermi_level_per_eV_per_atom_of_its_element": {"Sr 4d": 0.43, "Pd 4d": 0.25, "In 5s": 0.067, "In 5p": 0.63, "Ga 4s": 0.083, "Ga 4p": 0.57}}, "structure": {"cell": {"a": 4.486, "c": 10.309}, "sites": [["Sr", "2g", 0, 0.5, 0.2385], ["Pd", "1a", 0, 0, 0], ["Pd", "1b", 0.5, 0.5, 0], ["Pd", "2g", 0, 0.5, 0.6415], ["In", "1c", 0.5, 0.5, 0.5], ["Ga", "1d", 0, 0, 0.5], ["Ga", "2g", 0, 0.5, 0.8857]], "relaxed_in": "r²SCAN", "starting_structure": "a calculated one from the Alexandria database"}, "ground_state": {"method": "r²SCAN", "program": "our DFT code", "energy_above_hull_meV_per_atom": 38, "magnetic_order": "none"}, "notes_on_the_results": {"notes": ["Within 1.5 eV of the Fermi level the density of states, per eV and atom and averaged over about 0.1 eV, is highest (0.53) at +0.55 eV. Within 1.5 eV of the Fermi level it is lowest (0.27) at −1.05 eV."]}, "run_times": {"this_property": ["Our DFT code, r²SCAN single point with density of states, 2 runs (10 atoms, 256 k-points, 1,575-point k-mesh for the density of states): 34 to 36 s each on 16 vCPUs (AMD EPYC).", "Of these, the runs added for the analysis of the shells (methods run: r²SCAN) used 9.1 vCPU-minutes.", "Of these, the runs added for the analysis of the Fermi level (methods run: r²SCAN) used 9.6 vCPU-minutes.", "A calculation may also rest on runs that weren't added for it."]}}